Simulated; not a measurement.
{"formula": "TiCu4Sn", "space_group": "F-43m", "property": "orbital make-up of the electronic states", "method": {"name": "r²SCAN, with Löwdin's projections of the states", "program": "our DFT code", "known_error": "In our tests on 61 crystals, our DFT code and VASP agreed within 0.05 eV on a centre and 1 point on a share nine times in ten, but another choice of orbitals often changes a share by 10 to 60% of itself, and typically moves a centre by 0.1 eV, or by 0.3 for an early metal's d and 0.7 for a metal's p."}, "notes": ["Our DFT code projects the states on free atoms' orbitals, made orthogonal by Löwdin's method, and our own script averages over energy, so counts and shares are approximate.", "A shell's centre is the mean energy of the middle 80% of its filled states, over all its element's atoms, and its marks are the means around their 10% and 90% points. Its count includes its share of the bonds, so a formally empty shell has one too.", "Energies are from the Fermi level, and states are counted down to −12 eV, or −17 for Ti 3d, Sn 5s and Sn 5p. A shell may have gaps between its marks, so its centre is a mean and needn't be a level. Weight in a distant band can pull a mark far out, and the centre too.", "Densities of states are of both spins, and are converged to about 5%, except beside narrow peaks and in dips. Those at the Fermi level are averaged over about 0.1 eV, so beside a steep edge they take in its tail.", "The rest of the states lies in shells that aren't named, such as most elements' outer s, or in no orbital, as between the atoms. Most metals' empty p shells aren't projected on, so their neighbours' counts and shares take in part of that weight.", "These states are calculated without spin–orbit coupling, which would split Sn 5p.", "The remaining notes are on the crystal's structure and ground state.", "r²SCAN can give a metal moments that are too large, or that the real one lacks, and can choose the wrong order."], "caution": "Some of these results are doubtful; see the notes after them.", "structure": {"cell": {"a": 6.956}, "sites": [["Ti", "4a", 0, 0, 0], ["Cu", "16e", 0.6254, 0.6254, 0.6254], ["Sn", "4c", 0.25, 0.25, 0.25]], "relaxed_in": "r²SCAN", "starting_structure": "a calculated one from the Alexandria database"}, "values": {"filled_shells": {"Ti 3d": {"electrons_per_atom": 3.0, "centre_eV": -1.66, "lower_mark_eV": -5.1, "upper_mark_eV": -0.1}, "Cu 3d": {"electrons_per_atom": 9.8, "centre_eV": -3.52, "lower_mark_eV": -4.8, "upper_mark_eV": -2.3}, "Sn 5s": {"electrons_per_atom": 1.4, "centre_eV": -8.48, "lower_mark_eV": -10.2, "upper_mark_eV": -3.0}, "Sn 5p": {"electrons_per_atom": 3.4, "centre_eV": -3.92, "lower_mark_eV": -6.9, "upper_mark_eV": -1.0}}, "states_at_the_fermi_level_per_eV_per_atom": 0.39, "mean_states_per_eV_per_atom_in_ranges_from_the_fermi_level": {"−1.5 to 0 eV": 0.49, "−0.3 to 0 eV": 0.8, "0 to 0.3 eV": 0.18, "0 to 1.5 eV": 0.67}, "shares_at_the_fermi_level_percent": {"Ti 3d": 67, "Cu 3d": 12, "Sn 5p": 7, "Sn 5s": 1, "the rest": 13}, "states_at_the_fermi_level_per_eV_per_atom_of_its_element": {"Ti 3d": 1.57, "Cu 3d": 0.068, "Sn 5s": 0.024, "Sn 5p": 0.16}}, "ground_state": {"method": "r²SCAN", "program": "our DFT code", "energy_above_hull_meV_per_atom": 89, "magnetic_order": "ferromagnetic"}, "notes_on_the_results": {"notes": ["Averaged over about 0.1 eV, the curve that gives the ranges' means has 0.620 at its own Fermi level, so the figures at the Fermi level depend much on how the states are smeared and sampled.", "Within 1.5 eV of the Fermi level the density of states, per eV and atom and averaged over about 0.1 eV, is highest (1.16) at +0.55 eV. It stays above half of that from +0.33 to +1.08 eV. Within 1.5 eV of the Fermi level it is lowest (0.15) at +0.15 eV."]}, "run_times": {"this_property": ["Our DFT code, r²SCAN single point with density of states (6 atoms, 9×9×9 k-mesh, 16×16×16 k-mesh for the density of states, spin-polarised): 58 s on 4 vCPUs (Intel Xeon)."]}}